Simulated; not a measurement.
{"formula": "Ba2SnS4", "space_group": "Ama2", "property": "surface energy and band edges", "of": {"face": "(1 1 0)", "termination": "S, with S at 0.29 Å and S at 0.38 Å beneath it as cut"}, "method": {"name": "r²SCAN+rVV10 on a slab, with HSE06 for the band edges that are marked so", "program": "dft", "known_error": "In our tests on ten faces, ionisation energies were on average 0.4 eV off in HSE06 and 0.8 in r²SCAN, and up to 1.1 and 1.7 too low (MgO), and seven faces' affinities 0.3 and 0.4 eV off on average, and up to 0.9 and 1.2; the surface energy is untested."}, "notes": ["The band edges are the crystal's own, and leave out the face's states in the gap.", "The cut breaks 12.4 Ba–S (3.03 to 3.57 Å) bonds per nm², for the two new faces together.", "The slab is bare and stoichiometric. A learned potential (PET-OMat) chose its cut and starting positions, from which r²SCAN+rVV10 relaxed it, with its middle held. A reconstruction may have been missed.", "The values leave out spin–orbit coupling.", "The remaining notes are on the crystal's structure and ground state.", "The gap in r²SCAN+rVV10 is typically 20 to 30% too narrow, by our tests."], "caution": "The crystal's structure or ground state is in some doubt; see the notes after the results.", "values": {"surface_energy_J_per_m2": 0.47, "ionisation_energy_eV": 6.38, "electron_affinity_eV": 3.41, "ionisation_energy_hse06_eV": 6.75, "electron_affinity_hse06_eV": 3.19, "gap_at_face_eV": 2.82, "filled_surface_states_above_valence_top_eV": 0.14, "tensile_surface_stress_averaged_over_directions_N_per_m": 0.5, "outer_atoms_move_out_from_slab_middle_A": {"S": -0.21}}, "structure": {"cell": {"a": 10.34, "b": 10.694, "c": 7.582}, "sites": [["Ba", "4a", 0, 0, 0], ["Ba", "4b", 0.25, 0.1885, 0.4589], ["Sn", "4b", 0.25, 0.2795, 0.9715], ["S", "4b", 0.25, 0.0791, 0.8226], ["S", "4b", 0.25, 0.4335, 0.7413], ["S", "8c", 0.0591, 0.2819, 0.1529]], "relaxed_in": "r²SCAN+rVV10", "starting_structure": "a calculated one from the Open Quantum Materials Database", "slab": {"atoms": 70, "thickness_A": 18.6, "surface_cell": {"a": 7.58, "b": 14.88, "gamma": 90.0}}}, "ground_state": {"method": "r²SCAN+rVV10", "program": "dft", "energy_above_hull_meV_per_atom": 13, "magnetic_order": "none"}, "notes_on_the_results": {"notes": ["The remaining notes are on the crystal's structure and ground state.", "The crystal lies 13 meV per atom above another structure of this formula, one from the Materials Project in space group P2_1/c."]}, "run_times": {"this_property": ["The learned potential PET-OMat, first guess at the structure, which DFT may not use (14 atoms): 10 s on 4 vCPUs (AMD EPYC).", "The learned potential PET-OMat, screening and relaxations of candidate slabs, 3 runs (at most 128 atoms): from 78 s (1 face) to 9.9 min (13 faces) on 16 vCPUs, summing to 13 min.", "r²SCAN+rVV10 relaxation in a fixed cell, 6 runs (6 k-points, cell with vacuum): from 37 s (28 atoms, 6 steps) to 2.1 min (70 atoms, 5 steps) on 16 vCPUs, summing to 7.0 min.", "r²SCAN+rVV10 single point, 8 runs (cell with vacuum): from 9 s (28 atoms, 6 k-points) to 91 s (84 atoms, 6 k-points) on 16 vCPUs, summing to 4.5 min.", "r²SCAN+rVV10 single point, 4 runs: from 23 s (14 atoms, 30 k-points) to 55 s (28 atoms, 4 k-points, cell with vacuum) on 4 vCPUs (Intel Xeon), summing to 2.5 min.", "r²SCAN+rVV10 single point with band energies, 3 runs (6 k-points, cell with vacuum): from 1.8 min (42 atoms, bands at 17 k-points) to 6.0 min (70 atoms, bands at 14 k-points) on 16 vCPUs (Intel Xeon), summing to 12 min.", "r²SCAN+rVV10 single point with band energies, 2 runs (14 atoms, bands at 1 k-point): 14 s (18 k-points) and 16 s (32 k-points) on 4 vCPUs (Intel Xeon).", "HSE06 single point, 4 runs: from 16 s (14 atoms, 32 k-points) to 7.8 min (56 atoms, 4 k-points, cell with vacuum) on 16 vCPUs, summing to 11 min.", "Together these used 13 vCPU-hours.", "These runs were for 3 cuts of its faces together."]}}